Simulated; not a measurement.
{"formula": "Mn4CoAl5", "space_group": "P4/mmm", "property": "relaxed structure and formation energy", "method": {"name": "r²SCAN", "program": "dft", "known_error": "On magnetic metals in our tests, it missed measured formation enthalpies by 0.08 eV per atom and volumes by 2% on average. Its competing phases and elements may have used one too. Put on one zero, their energies agreed within 0.13 meV per atom in nine of ten, but about one magnetic run in fifty ended in another state."}, "notes": ["A learned potential took the relaxation's first steps, and DFT finished it. No distortion of lower symmetry was looked for, except any that an order of spins or orbitals brings, so the crystal may be unstable against one.", "The hull is built from a list of measured and predicted phases of these elements, in the same method. Most of those were relaxed by a learned potential and then loosely by DFT, which in a few left the potential's cell as it was.", "In our tests the cohesive energies of 22 transition metals missed by 0.4 eV per atom on average, and a compound carries its elements' errors in proportion.", "The states at the Fermi level are averaged over about 0.1 eV.", "A label such as Mn1 counts that element's sites, in the structure's order.", "The formation energy is relative to antiferromagnetic δ-Mn (lower in r²SCAN than its usual form), ferromagnetic fcc Co (lower in r²SCAN than its usual form) and fcc Al.", "Our list of phases has no other structure of this formula, so none was compared.", "r²SCAN puts the magnetic metals Cr, Fe and Co too low in energy beside many of their compounds, so one that has been made can seem unstable, most of all where that element is among its competing phases. In our tests, the formation energies of CoSb, Co₂P, Zr₂Co, HfCo₂, FeGe, FeSi and Cr₃Si lay about 0.1 to 0.2 eV per atom above measured ones, but those of Pt's alloys with Cr or Fe (CrPt₃, FePt, FePt₃ and Fe₃Pt) lay about as far below.", "r²SCAN can give a metal moments that are too large, or that the real one lacks, and can choose the wrong order.", "r²SCAN's large moments on Mn made several metals' volumes over 5% too large in our tests."], "structure": {"cell": {"a": 2.798, "c": 17.055}, "sites": [["Mn", "2g", 0, 0, 0.1869], ["Mn", "2g", 0, 0, 0.3954], ["Co", "1a", 0, 0, 0], ["Al", "1d", 0.5, 0.5, 0.5], ["Al", "2h", 0.5, 0.5, 0.0834], ["Al", "2h", 0.5, 0.5, 0.2905]], "relaxed_in": "r²SCAN", "before_relaxation": {"source": "a calculated one from the Alexandria database", "space_group": "P4/mmm", "cell": {"a": 2.777, "c": 16.78}, "sites": [["Mn", "2g", 0, 0, 0.19], ["Mn", "2g", 0, 0, 0.3969], ["Co", "1a", 0, 0, 0], ["Al", "1d", 0.5, 0.5, 0.5], ["Al", "2h", 0.5, 0.5, 0.0881], ["Al", "2h", 0.5, 0.5, 0.2934]]}}, "values": {"formation_energy_eV_per_atom": -0.358, "energy_above_hull_meV_per_atom": 9, "cohesive_energy_eV_per_atom": 3.92, "band_gap_eV": 0.0, "states_at_fermi_level_per_eV_per_atom": 0.36, "unenhanced_sommerfeld_coefficient_mJ_per_K2_per_mol_of_atoms": 0.85, "density_g_per_cm3": 5.14, "volume_Å3_per_atom": 13.35, "magnetic_order": "antiferromagnetic", "kind_of_order_is_decided_in_this_method": true, "net_moment_μB_per_formula_unit": 0.0, "dimensions_of_bonding": 3, "is_polar": false, "nearest_neighbours_Å": {"Co–Al": 2.44, "Mn–Al": 2.65}, "neighbours": {"Mn1": "8 Al at 2.65 Å and 4 Mn at 2.80 Å", "Mn2": "8 Al (4 at 2.66 and 4 at 2.67 Å) and 4 Mn at 2.80 Å [cuboctahedron]", "Co": "8 Al at 2.44 Å and 4 Co at 2.80 Å", "Al1": "8 Mn at 2.66 Å and 4 Al at 2.80 Å [cuboctahedron]", "Al2": "4 Co at 2.44 Å, 4 Mn at 2.65 Å and 5 Al (4 at 2.80 and 1 at 2.85 Å)", "Al3": "8 Mn (4 at 2.65 and 4 at 2.67 Å) and 4 Al at 2.80 Å [cuboctahedron]"}, "shortest_distances_of_other_pairs_Å": {"Mn–Co": 3.19}, "lowest_mixture_of_other_formulas": [{"formula": "MnAl", "space_group": "P4/mmm", "share_of_atoms": 0.8, "formation_energy_eV_per_atom": -0.324, "structure_is_from": "the Materials Project"}, {"formula": "CoAl", "space_group": "Pm-3m", "share_of_atoms": 0.2, "formation_energy_eV_per_atom": -0.537, "structure_is_from": "the Materials Project"}], "energy_above_that_mixture_meV_per_atom": 9}, "notes_on_the_results": {"notes": ["The relaxed crystal is itself among the listed phases, one from Alexandria."]}, "run_times": {"relaxation_and_ground_state": ["The learned potential PET-OMat, first guess at the structure, which DFT may not use (10 atoms): 7 s on 4 vCPUs (AMD EPYC).", "r²SCAN single point, 20 runs: from 6 s (10 atoms, 242 k-points, spin-polarised, light settings) to 46 s (10 atoms, 676 k-points, spin-polarised) on 4 vCPUs (AMD EPYC), summing to 6.8 min.", "r²SCAN single point, 13 runs (20 atoms, spin-polarised): from 7 s (128 k-points, light settings) to 17 s (338 k-points) on 16 vCPUs (AMD EPYC), summing to 2.4 min.", "r²SCAN relaxation, 3 runs (spin-polarised): from 11 s (10 atoms, 392 k-points, 6 steps) to 23 s (20 atoms, 196 k-points, 6 steps) on 16 vCPUs (AMD EPYC), summing to 52 s.", "r²SCAN single point (20 atoms, 121 k-points, spin-polarised, light settings): 69 s on 4 vCPUs (AMD EPYC).", "r²SCAN relaxation (20 atoms, 200 k-points, spin-polarised, 7 steps): 86 s on 16 vCPUs (AMD EPYC).", "r²SCAN single point with band energies (20 atoms, 338 k-points, bands at 134 k-points, spin-polarised): 34 s on 16 vCPUs (AMD EPYC).", "Together these used 1.9 vCPU-hours."]}}